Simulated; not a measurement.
{"material": "amorphous Bi₁₆Nb₁₅Te₆₉ oxide", "family": "optical oxide films and glasses", "design": {"base": "Te", "second": "Bi", "second_percent": 16, "third": "Nb", "third_percent": 15, "fourth": null, "fourth_percent": 0}, "nominal_atomic_percent": {"Bi": 5.34, "Nb": 5.01, "O": 66.61, "Te": 23.04}, "method": "One cell of this glass, which learned potentials quenched from the melt and DFT then relaxed. One cell's values scatter about the glass's. Springs kept the hot anions from pairing. So fast a quench leaves more disorder than a real glass has, and the composition may really crystallise or unmix. VASP then calculated the cells in r²SCAN+rVV10 at one k-point, without spin. A learned potential proposes how the ions follow a strain or a field, and directions in which it slides are pinned. That can leave one cell's modulus a fifth too high. The moduli are Voigt's averages, an upper bound. Neighbours are counted within 1.32 times the cation's usual distance to its three nearest anions, and their means are over the cations. The mean bond length averages each kind of bond's median. The formation energy is from the elements' crystals and molecules, with no correction. The electrons' responses are plain r²SCAN's. The spectrum is of independent electrons on a finer mesh, with the empty bands raised by HSE06's shift. Tauc's line is fitted where α is 30,000 to 200,000 per cm, and no gap is given where it ends well below the cells' lowest transitions. The index is at 633 nm, from ε∞ in a finite field, with that spectrum's dispersion.", "check_against_measurements": {"summary": "Against measurements on dense films and bulk glasses of oxides and oxynitrides, this method's mean error, and its root-mean-square error in a change, were: density 1% low and 5% (45 cases); Young's modulus 18% low and 21% (29 cases); index 1% high and 3% (34 cases); dielectric constant κ 3% low and 37% (76 cases); Tauc gap 13% low and 23% (31 cases, and 1 with no value). Over amorphous materials of all sorts, they were 1% high and 2% for 50 bond lengths, and 1% high and 13% for 53 coordination numbers. No formation energy or thermal conductivity was compared.", "properties": {"density": {"bar": "met", "least_change_taken_as_resolved": "12%"}, "Young's modulus": {"bar": "missed, with an error in a change of 21% (23% among films), against a bar of 11% and 64% for predicting no change", "least_change_taken_as_resolved": "26%"}, "refractive index": {"bar": "missed, with an error in a change of 4.1% among films, against a bar of 3.5% and 19% for predicting no change", "least_change_taken_as_resolved": "7%"}, "dielectric constant κ": {"bar": "missed, with an error in a change of 37% (45% among films), against a bar of 15% and 90% for predicting no change", "least_change_taken_as_resolved": "57%"}, "Tauc gap": {"bar": "missed, with an error in a change of 23%, against a bar of 9% and 39% for predicting no change", "least_change_taken_as_resolved": "26%"}, "mean bond length": {"bar": "missed, with an error in a change of 2.7% among films, against a bar of 2% and 22% for predicting no change", "least_change_taken_as_resolved": "4%"}, "mean coordination number": {"bar": "missed, with an error in a change of 13% (15% among films), against a bar of 10% and 69% for predicting no change", "least_change_taken_as_resolved": "17%"}}}, "atoms_in_the_cell": {"Bi": 6, "Nb": 4, "O": 65, "Te": 23}, "density_g_per_cm3": 5.893, "youngs_modulus_gpa": 47.901, "mean_coordination": 4.727, "mean_bond_length_angstrom": 2.069, "formation_energy_ev_per_atom": -1.399, "bulk_modulus_gpa": 28.406, "shear_modulus_gpa": 19.649, "failures": [], "structure_from_the_learned_potential": {"cubic_cell_side_angstrom": 11.481, "positions_angstrom": {"Bi": [[9.218, 1.424, 10.877], [5.178, 9.197, 4.509], [6.877, 1.521, 4.809], [1.316, 6.61, 10.483], [2.555, 6.684, 3.177], [0.116, 6.779, 6.32]], "Nb": [[4.46, 5.118, 10.848], [9.395, 3.541, 6.198], [10.185, 3.046, 3.064], [9.852, 8.963, 8.625]], "O": [[5.935, 4.913, 2.82], [2.636, 9.119, 4.367], [8.773, 3.349, 10.07], [7.677, 3.928, 6.782], [5.083, 4.729, 7.118], [0.568, 9.275, 6.424], [2.236, 7.567, 1.025], [7.478, 4.975, 0.557], [9.567, 10.61, 1.4], [8.544, 6.053, 9.552], [0.114, 8.06, 8.677], [0.962, 5.467, 4.447], [9.133, 10.289, 7.171], [5.174, 1.915, 3.206], [6.068, 11.125, 5.633], [10.558, 2.984, 7.781], [8.727, 3.256, 4.323], [0.17, 0.142, 0.084], [7.79, 0.395, 3.18], [2.911, 4.777, 2.206], [6.948, 8.752, 3.255], [11.01, 7.598, 4.327], [7.097, 1.333, 11.285], [4.93, 6.43, 0.453], [2.088, 0.616, 9.128], [2.57, 10.802, 6.67], [7.685, 8.494, 8.427], [9.283, 8.721, 10.386], [5.753, 5.088, 9.525], [7.029, 10.203, 10.328], [2.301, 9.006, 10.321], [8.768, 0.945, 8.809], [0.124, 10.195, 2.872], [5.466, 2.128, 6.768], [10.409, 1.107, 3.326], [10.03, 5.099, 2.979], [5.846, 6.676, 5.317], [2.123, 10.327, 1.206], [2.548, 4.611, 10.916], [8.904, 1.414, 6.156], [9.517, 2.898, 1.399], [4.975, 9.145, 7.144], [8.338, 6.613, 4.62], [2.664, 8.023, 7.623], [4.921, 0.014, 8.381], [1.389, 4.431, 6.776], [0.648, 3.298, 2.85], [7.272, 8.887, 5.936], [4.653, 11.408, 0.169], [0.464, 5.37, 0.849], [3.565, 5.308, 4.832], [6.205, 8.76, 0.725], [10.862, 10.524, 8.973], [10.06, 5.226, 6.195], [4.8, 10.633, 2.825], [11.173, 3.005, 5.111], [5.042, 3.567, 0.457], [0.355, 2.405, 10.408], [3.37, 6.386, 9.546], [4.588, 7.631, 2.812], [2.933, 0.565, 4.351], [4.264, 2.772, 8.951], [5.177, 8.35, 9.673], [9.65, 7.718, 6.949], [0.192, 5.118, 9.135]], "Te": [[6.333, 7.398, 2.063], [3.809, 0.722, 2.644], [0.801, 3.509, 8.437], [5.358, 4.874, 5.131], [1.71, 1.146, 10.865], [4.421, 7.411, 8.179], [1.616, 10.533, 4.998], [3.337, 9.045, 0.398], [10.002, 0.463, 7.482], [1.462, 3.729, 4.91], [6.088, 3.496, 8.219], [1.613, 3.932, 1.137], [9.459, 10.954, 3.303], [3.852, 1.353, 7.668], [6.463, 11.124, 0.522], [0.096, 9.919, 1.035], [1.55, 9.587, 8.086], [6.457, 10.327, 7.385], [9.649, 6.883, 3.279], [7.824, 7.154, 6.463], [9.13, 4.985, 10.911], [7.182, 8.235, 10.314], [6.541, 3.61, 1.63]]}}, "structure_relaxed_by_dft": {"cubic_cell_side_angstrom": 11.643, "positions_angstrom": {"Bi": [[9.506, 1.582, 11.091], [5.338, 9.16, 4.577], [6.976, 1.431, 4.886], [1.343, 6.619, 10.56], [2.628, 6.799, 3.278], [0.037, 6.891, 6.474]], "Nb": [[4.505, 5.171, 10.987], [9.472, 3.601, 6.33], [10.191, 3.293, 3.118], [9.999, 9.133, 8.785]], "O": [[6.008, 4.939, 2.805], [2.735, 9.115, 4.46], [8.99, 3.476, 10.22], [7.737, 3.927, 6.911], [5.125, 4.762, 7.175], [0.613, 9.283, 6.548], [2.26, 7.653, 1.067], [7.392, 4.919, 0.424], [9.847, 10.927, 1.413], [8.548, 6.162, 9.744], [0.071, 8.135, 8.814], [0.95, 5.664, 4.522], [9.257, 10.476, 7.379], [5.321, 1.733, 3.321], [6.123, 11.206, 5.711], [10.743, 3.008, 7.842], [8.784, 3.32, 4.444], [0.317, 0.219, 0.001], [8.003, 0.355, 3.26], [2.796, 4.864, 2.274], [7.089, 8.649, 3.319], [11.053, 7.757, 4.491], [7.399, 1.289, 11.507], [4.985, 6.531, 0.386], [2.171, 0.619, 9.208], [2.607, 10.816, 6.781], [7.754, 8.647, 8.566], [9.336, 8.938, 10.526], [5.76, 4.977, 9.618], [6.995, 10.37, 10.494], [2.36, 8.943, 10.43], [9.05, 0.957, 9.058], [0.328, 10.638, 2.798], [5.437, 2.162, 6.732], [10.548, 1.338, 3.284], [10.004, 5.331, 3.098], [5.897, 6.762, 5.444], [2.245, 10.448, 1.053], [2.595, 4.701, 11.137], [9.047, 1.447, 6.357], [9.491, 3.106, 1.46], [5.045, 9.242, 7.265], [8.474, 6.703, 4.886], [2.709, 8.076, 7.76], [5.01, 0.051, 8.398], [1.339, 4.482, 6.765], [0.489, 3.579, 2.845], [7.378, 8.999, 6.067], [4.978, 0.179, 0.528], [0.392, 5.408, 0.719], [3.634, 5.409, 4.867], [6.288, 8.887, 0.777], [11.089, 10.62, 9.097], [10.101, 5.299, 6.438], [4.969, 10.606, 2.903], [11.228, 3.218, 5.117], [4.988, 3.629, 0.497], [0.466, 2.47, 10.436], [3.444, 6.395, 9.641], [4.693, 7.666, 2.823], [3.111, 0.319, 4.429], [4.238, 2.745, 8.926], [5.228, 8.421, 9.794], [9.735, 7.873, 7.123], [0.297, 5.174, 9.135]], "Te": [[6.398, 7.452, 2.006], [4.008, 0.531, 2.666], [0.828, 3.552, 8.424], [5.417, 4.98, 5.207], [1.826, 1.243, 10.91], [4.467, 7.493, 8.313], [1.781, 10.593, 5.055], [3.36, 9.035, 0.347], [10.156, 0.484, 7.637], [1.359, 3.883, 4.876], [6.072, 3.487, 8.262], [1.555, 4.028, 1.154], [9.771, 11.285, 3.31], [3.886, 1.319, 7.652], [6.76, 11.284, 0.607], [0.204, 10.207, 1.004], [1.555, 9.632, 8.179], [6.5, 10.441, 7.462], [9.644, 7.114, 3.47], [7.93, 7.294, 6.683], [9.119, 5.11, 11.115], [7.25, 8.429, 10.451], [6.533, 3.627, 1.608]]}}, "run_times": ["melt and quench on the learned potential PET-MAD-S 1.6 (with VASP's single points, to correct its pressure), 6 runs (96 to 99 atoms): 3,396 to 5,538 s each on 4 vCPUs (Intel Xeon).", "r²SCAN+rVV10 relaxation in VASP, 6 runs (96 to 99 atoms): 541 to 1,395 s each on 16 vCPUs (AMD EPYC).", "r²SCAN response to a field in VASP, 4 runs (96 to 99 atoms): 1,329 to 3,226 s each on 16 vCPUs (AMD EPYC).", "r²SCAN+rVV10 force constants in VASP, 4 runs (96 to 99 atoms): 572 to 1,018 s each on 16 vCPUs (AMD EPYC).", "r²SCAN+rVV10 elastic constants in VASP, 6 runs (96 to 99 atoms): 550 to 1,618 s each on 16 vCPUs (AMD EPYC, Intel Xeon).", "HSE06 levels in VASP, 4 runs (96 to 99 atoms): 130 to 274 s each on 16 vCPUs (AMD EPYC, Intel Xeon).", "r²SCAN optical spectrum in VASP, 4 runs (96 to 99 atoms): 624 to 871 s each on 16 vCPUs (AMD EPYC).", "r²SCAN response to a field in VASP (again, by damped steps, as the Born charges had missed their sum rule) (99 atoms): 5,011 s on 16 vCPUs (AMD EPYC)."]}